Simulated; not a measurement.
{"material": "amorphous SiO₂/largely crystalline HfO₂ with an oxide layer of 75% Mg and 25% Ba", "family": "dipole layers between amorphous silica and largely crystalline hafnia", "design": {"dopant": "Mg", "codopant": "Ba", "share": 25}, "added_cations_1e14_per_cm2": {"Ba": 1.81, "Mg": 5.44}, "method": "Learned potentials made this structure. NEP89 quenched the two films, and PET-MAD relaxed them, and then, with every mass set to 25 u, melted the middle of the stack at 5000 K, held it at 3200 K for 4.5 ps, cooled it to 1400 K in 9 ps and then to 100 K, and relaxed it. r²SCAN at 500 eV (PAW, Γ point, dipole correction) then relaxed it for up to 12 steps, towards 0.12 eV/Å. Atoms tagged 0 stayed where the potentials put them, and those tagged 2 moved as one body. The undoped stacks' and crystalline oxides' values were calculated beforehand in the DFT code, with the same PAW files. A threshold shift is the vacuum step of a blank, which is the same stack with a layer of HfO₂, less this stack's.", "check_against_measurements": "This method missed its check: for six elements, differences between mean shifts were 0.32 V off, where 0.25 was allowed and predicting no change gives 0.44. That supports a large change's direction, and not its size. The other quantities are unchecked. No measured shift was compared for Ba.", "limits": "There is no silicon channel, gate metal or fixed charge, and the layer was put at the interface by hand. The potentials have no explicit long-range electrostatics. PET-MAD's energies favour large dipoles more than r²SCAN's do, so it probably exaggerates differences between layers. The slab's free faces can set its gap. The melt's height is fixed by an assumed volume for each oxide, which the added thickness mostly repeats.", "note": "This is one small glass. Its step scatters from glass to glass by 0.6 to 1.2 V, depending on the layer, so only the mean of many is a prediction. A state's shares are as the DFT code divides it among the atoms, and another division would give other shares.", "zero_of_the_shifts": "The blank only adds HfO₂ to HfO₂, which should shift nothing, yet its vacuum step lies 0.26 ± 0.05 V from that of the stack with no layer, for an unknown cause. So the zero of these shifts is unsure by about that much, and those from the blank were mostly more negative than the measured ones.", "threshold_shift_of_all_cells_V": {"mean": -0.705, "standard_error": 0.079, "cells": 128, "mean_from_the_stack_with_no_layer": -0.441}, "r2SCAN": {"vacuum_step_hafnia_less_silica_eV": -2.341, "slab_gap_eV": 2.797, "highest_filled_state_shares": {"Si": 0.04, "O": 0.94, "Hf": 0.0, "Mg": 0.0, "Ba": 0.01}, "lowest_empty_state_shares": {"Si": 0.0, "O": 0.39, "Hf": 0.61, "Mg": 0.0, "Ba": 0.0}, "threshold_shift_V": 0.036, "largest_force_left_eV_per_angstrom": 0.089, "dopants": {"Ba": {"effective_coordination_number": 4.73, "oxygen_bond_angstrom": 2.705, "share_of_its_oxygens_on_Si": 1.0, "share_of_its_oxygens_on_Hf": 0.08}, "Mg": {"effective_coordination_number": 4.24, "oxygen_bond_angstrom": 2.031, "share_of_its_oxygens_on_Si": 0.79, "share_of_its_oxygens_on_Hf": 0.32}}, "Si_O_Si_bridges": 38, "oxygens_on_one_Si": 20, "O_O_bonds": 0}, "structure_from_the_learned_potentials": {"cell_angstrom": [10.5, 10.5, 29.0], "elements": "Si O Si Si Si O O Si O O Si O O O O O Si O Si O O O O Si O Si Si O O O O Si O O O Si Si Si O O O Si Si Si Si O Si O O O O O O Si O O Si O O O O O O O O O Si O O Si O O Hf Hf O O O O Hf O Hf O O O O O O O Hf O O O O Hf Hf O O O Hf Hf O O Hf Hf O O O Hf O O O O O O O Hf Hf O Hf O O O O O O O O Hf O Hf O Hf Hf O O Hf O Hf O Hf O Hf Hf O O Mg Mg O O O Mg O O O Mg Mg Ba Ba O Mg", "tags": "0001010000011000011101010110001101000011101101101010110000110100111010112122212111221112112122221221222122112211222122111122111212112112212211111111111111111111", "positions_angstrom": [[4.517, 4.554, 6.433], [3.075, 4.313, 7.127], [4.161, 9.939, 6.451], [9.363, 0.065, 12.748], [8.043, 7.101, 6.516], [7.017, 3.591, 13.304], [4.951, 3.144, 5.777], [3.866, 0.668, 8.931], [1.1, 3.578, 8.794], [8.564, 9.489, 8.882], [5.426, 1.963, 6.794], [4.337, 0.619, 10.401], [2.214, 0.93, 14.431], [9.339, 2.092, 8.522], [1.422, 2.11, 6.686], [8.844, 5.83, 5.92], [1.598, 0.598, 7.267], [0.489, 0.238, 12.533], [5.744, 2.655, 13.683], [8.786, 9.948, 11.393], [9.036, 8.365, 6.578], [4.694, 7.463, 11.872], [6.899, 2.22, 7.36], [9.075, 6.835, 16.374], [2.257, 0.732, 8.745], [6.168, 7.181, 11.222], [7.675, 9.844, 10.195], [7.51, 6.721, 8.014], [4.508, 1.939, 8.148], [8.569, 0.456, 6.625], [4.193, 10.216, 12.834], [4.081, 0.96, 11.941], [5.689, 4.797, 7.54], [4.638, 5.947, 13.962], [2.621, 10.382, 6.231], [6.006, 6.187, 8.313], [9.541, 4.578, 6.635], [8.461, 1.982, 7.14], [9.065, 9.472, 13.92], [5.892, 6.083, 9.928], [2.637, 1.735, 11.951], [9.264, 9.726, 7.415], [3.74, 4.795, 14.664], [4.396, 7.548, 13.486], [1.624, 3.633, 7.24], [0.688, 2.776, 13.346], [1.531, 1.387, 13.072], [5.227, 0.574, 5.979], [7.113, 6.589, 12.371], [0.638, 4.596, 6.376], [2.146, 4.867, 14.242], [5.017, 7.252, 7.592], [2.9, 7.998, 13.892], [6.504, 0.923, 16.126], [9.304, 4.631, 8.269], [4.519, 5.859, 5.442], [5.155, 7.275, 5.965], [0.322, 10.137, 7.459], [0.482, 3.527, 15.915], [5.283, 2.053, 12.237], [6.736, 7.377, 5.581], [1.523, 10.294, 18.604], [4.384, 8.617, 5.544], [4.37, 9.854, 8.09], [6.749, 8.529, 10.515], [9.494, 3.495, 10.678], [0.715, 4.058, 14.392], [8.979, 3.137, 6.118], [5.78, 1.355, 14.749], [10.008, 3.449, 9.154], [4.402, 3.414, 14.186], [9.988, 4.903, 13.791], [3.673, 2.98, 22.037], [1.852, 6.634, 19.367], [8.916, 1.569, 21.552], [3.675, 1.608, 23.512], [1.926, 4.098, 21.735], [3.882, 0.289, 19.462], [0.174, 2.983, 22.033], [7.169, 2.747, 19.937], [5.473, 1.621, 19.38], [3.843, 4.845, 16.258], [5.422, 1.569, 21.551], [3.671, 6.867, 23.483], [1.835, 5.158, 17.989], [8.612, 7.84, 17.686], [3.272, 10.164, 16.453], [1.928, 9.354, 21.723], [5.464, 6.818, 19.435], [5.73, 0.509, 17.519], [7.174, 4.428, 23.556], [10.466, 5.302, 19.56], [3.67, 4.425, 23.558], [0.176, 8.238, 22.004], [5.422, 5.576, 23.121], [8.922, 4.095, 21.741], [7.013, 0.264, 19.663], [3.679, 9.664, 23.542], [8.926, 0.313, 23.129], [0.156, 9.09, 17.617], [5.421, 4.096, 21.746], [0.176, 4.428, 23.55], [7.176, 8.234, 22.008], [3.577, 4.038, 17.984], [0.173, 6.868, 23.475], [5.419, 6.823, 21.529], [3.674, 2.799, 19.885], [8.896, 6.524, 19.388], [5.431, 9.352, 21.726], [1.926, 6.827, 21.525], [2.062, 2.513, 17.765], [5.428, 3.12, 17.938], [7.171, 1.61, 23.513], [0.178, 9.665, 23.542], [0.175, 1.609, 23.503], [8.786, 1.516, 19.48], [3.678, 8.235, 22.005], [7.171, 6.868, 23.484], [7.253, 3.948, 17.414], [5.403, 8.285, 18.013], [9.191, 5.437, 17.264], [9.0, 2.99, 18.139], [8.918, 6.824, 21.526], [7.18, 9.665, 23.547], [7.048, 5.557, 18.933], [3.952, 5.528, 19.255], [0.085, 7.889, 19.699], [1.925, 5.576, 23.114], [2.001, 7.936, 17.867], [7.171, 2.982, 22.038], [0.255, 2.403, 19.811], [7.184, 9.414, 18.201], [8.923, 5.576, 23.116], [3.613, 7.941, 19.92], [7.248, 8.005, 19.879], [5.428, 0.314, 23.13], [1.929, 1.571, 21.55], [0.253, 3.913, 17.906], [8.926, 9.353, 21.724], [1.929, 0.314, 23.128], [6.741, 4.768, 15.862], [2.102, 1.42, 19.51], [3.521, 9.285, 18.131], [0.009, 7.544, 16.148], [6.958, 0.723, 9.994], [9.163, 3.324, 12.705], [3.572, 9.836, 14.552], [8.113, 6.949, 15.122], [5.429, 8.42, 14.367], [7.38, 10.001, 16.031], [7.325, 8.623, 14.436], [7.644, 2.02, 16.395], [9.125, 10.266, 18.498], [0.114, 0.028, 16.287], [9.042, 0.647, 15.319], [1.799, 1.02, 16.275], [0.47, 7.469, 13.533], [6.715, 3.037, 10.23], [8.82, 1.443, 13.402], [6.952, 5.532, 14.063]]}, "structure_after_r2SCAN": {"cell_angstrom": [10.5, 10.5, 29.0], "elements": "Si O Si Si Si O O Si O O Si O O O O O Si O Si O O O O Si O Si Si O O O O Si O O O Si Si Si O O O Si Si Si Si O Si O O O O O O Si O O Si O O O O O O O O O Si O O Si O O Hf Hf O O O O Hf O Hf O O O O O O O Hf O O O O Hf Hf O O O Hf Hf O O Hf Hf O O O Hf O O O O O O O Hf Hf O Hf O O O O O O O O Hf O Hf O Hf Hf O O Hf O Hf O Hf O Hf Hf O O Mg Mg O O O Mg O O O Mg Mg Ba Ba O Mg", "tags": "0001010000011000011101010110001101000011101101101010110000110100111010112122212111221112112122221221222122112211222122111122111212112112212211111111111111111111", "positions_angstrom": [[4.517, 4.554, 6.433], [3.075, 4.313, 7.127], [4.161, 9.939, 6.451], [9.478, 0.076, 12.727], [8.043, 7.101, 6.516], [7.145, 3.592, 13.288], [4.951, 3.144, 5.777], [3.866, 0.668, 8.931], [1.1, 3.578, 8.794], [8.564, 9.489, 8.882], [5.426, 1.963, 6.794], [4.363, 0.626, 10.393], [2.3, 0.892, 14.44], [9.339, 2.092, 8.522], [1.422, 2.11, 6.686], [8.844, 5.83, 5.92], [1.598, 0.598, 7.267], [0.601, 0.268, 12.499], [5.882, 2.65, 13.667], [8.873, 9.97, 11.386], [9.036, 8.365, 6.578], [4.792, 7.446, 11.886], [6.899, 2.22, 7.36], [9.217, 6.865, 16.362], [2.257, 0.732, 8.745], [6.257, 7.169, 11.22], [7.725, 9.86, 10.215], [7.51, 6.721, 8.014], [4.508, 1.939, 8.148], [8.569, 0.456, 6.625], [4.296, 10.207, 12.836], [4.196, 0.958, 11.944], [5.689, 4.797, 7.54], [4.777, 5.944, 13.981], [2.621, 10.382, 6.231], [6.006, 6.187, 8.313], [9.541, 4.578, 6.635], [8.461, 1.982, 7.14], [9.213, 9.477, 13.908], [5.921, 6.088, 9.93], [2.772, 1.773, 12.002], [9.264, 9.726, 7.415], [3.874, 4.787, 14.656], [4.522, 7.536, 13.498], [1.624, 3.633, 7.24], [0.797, 2.773, 13.372], [1.642, 1.392, 13.082], [5.227, 0.574, 5.979], [7.218, 6.546, 12.34], [0.638, 4.596, 6.376], [2.29, 4.859, 14.213], [5.017, 7.252, 7.592], [3.026, 7.978, 13.913], [6.66, 0.93, 16.128], [9.304, 4.631, 8.269], [4.519, 5.859, 5.442], [5.155, 7.275, 5.965], [0.322, 10.137, 7.459], [0.62, 3.6, 15.908], [5.417, 2.029, 12.235], [6.736, 7.377, 5.581], [1.678, 10.297, 18.618], [4.384, 8.617, 5.544], [4.37, 9.854, 8.09], [6.828, 8.534, 10.561], [9.521, 3.504, 10.684], [0.844, 4.084, 14.37], [8.979, 3.137, 6.118], [5.951, 1.375, 14.752], [10.008, 3.449, 9.154], [4.541, 3.407, 14.177], [10.123, 4.931, 13.764], [3.822, 2.976, 22.043], [2.01, 6.652, 19.375], [9.066, 1.565, 21.558], [3.824, 1.603, 23.517], [2.075, 4.093, 21.741], [4.029, 0.315, 19.454], [0.324, 2.979, 22.038], [7.319, 2.758, 19.948], [5.623, 1.639, 19.377], [3.963, 4.837, 16.253], [5.571, 1.565, 21.557], [3.82, 6.863, 23.488], [1.993, 5.152, 18.044], [8.754, 7.863, 17.677], [3.421, 10.155, 16.462], [2.077, 9.35, 21.729], [5.629, 6.831, 19.437], [5.878, 0.529, 17.518], [7.323, 4.424, 23.561], [10.598, 5.319, 19.562], [3.819, 4.421, 23.563], [0.326, 8.233, 22.009], [5.571, 5.571, 23.127], [9.071, 4.09, 21.746], [7.157, 0.284, 19.662], [3.829, 9.659, 23.547], [9.076, 0.309, 23.135], [0.305, 9.102, 17.629], [5.571, 4.091, 21.751], [0.325, 4.424, 23.556], [7.326, 8.23, 22.013], [3.725, 4.044, 17.984], [0.322, 6.863, 23.481], [5.568, 6.818, 21.535], [3.816, 2.816, 19.89], [9.046, 6.545, 19.385], [5.58, 9.348, 21.732], [2.075, 6.823, 21.531], [2.206, 2.516, 17.76], [5.586, 3.147, 17.948], [7.32, 1.605, 23.518], [0.327, 9.661, 23.547], [0.325, 1.604, 23.508], [8.938, 1.53, 19.484], [3.827, 8.231, 22.011], [7.32, 6.864, 23.49], [7.413, 3.954, 17.406], [5.558, 8.304, 18.03], [9.344, 5.472, 17.255], [9.161, 3.008, 18.155], [9.067, 6.82, 21.532], [7.329, 9.66, 23.552], [7.201, 5.581, 18.924], [4.128, 5.551, 19.228], [0.233, 7.906, 19.705], [2.074, 5.571, 23.12], [2.156, 7.934, 17.873], [7.32, 2.977, 22.044], [0.401, 2.402, 19.842], [7.333, 9.437, 18.2], [9.072, 5.571, 23.122], [3.762, 7.956, 19.931], [7.402, 8.024, 19.89], [5.578, 0.309, 23.136], [2.079, 1.567, 21.556], [0.393, 3.95, 17.887], [9.075, 9.348, 21.73], [2.078, 0.309, 23.133], [6.91, 4.746, 15.843], [2.247, 1.435, 19.508], [3.672, 9.294, 18.145], [0.147, 7.58, 16.136], [6.996, 0.734, 10.043], [9.25, 3.327, 12.694], [3.67, 9.807, 14.549], [8.25, 6.963, 15.113], [5.565, 8.413, 14.361], [7.527, 10.003, 16.031], [7.461, 8.634, 14.422], [7.809, 2.011, 16.422], [9.275, 10.272, 18.519], [0.257, 0.045, 16.316], [9.197, 0.64, 15.307], [1.961, 1.013, 16.292], [0.59, 7.489, 13.484], [6.737, 3.072, 10.189], [8.938, 1.442, 13.406], [7.102, 5.528, 14.046]]}, "run_times": ["melt and quench of 2 cells with the learned potential PET-MAD, 64 runs (160 atoms): 1,922 to 4,741 s each on 4 vCPUs (AMD EPYC, Intel Xeon).", "r²SCAN relaxation, 128 runs (160 atoms): 96 to 1,049 s each on 16 vCPUs (AMD EPYC, Intel Xeon).", "HSE06 single point, 4 runs (160 atoms): 416 to 700 s each on 16 vCPUs (AMD EPYC, Intel Xeon)."]}